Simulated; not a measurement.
{"title": "A matched pair for the selective deposition of HfO₂: Hf(NEtMe)₄, with AcOH as the inhibitor, on Cu(111) and on HfO₂", "precursor": "Hf(NEtMe)₄ [tetrakis(ethylmethylamido)hafnium]", "inhibitor": "AcOH [acetic acid]", "co-reactant": "H₂O [water]", "series": ["Selective deposition: each precursor, after AcOH [acetic acid], on two surfaces. The first is bare Cu(111), and the second is amorphous HfO₂ with 6.7 OH per nm²", "Selective deposition: Hf(NEtMe)₄ [tetrakis(ethylmethylamido)hafnium], after each inhibitor, on two surfaces. The first is bare Cu(111), and the second is amorphous HfO₂ with 6.7 OH per nm²"], "method": "Plane-wave PAW DFT, on periodic slabs. Learned potentials quenched any glass and proposed the poses and paths, and r²SCAN+rVV10 refined the lowest, so it gives the structures, bond lengths and charges. The other functionals' energies are single points on those structures, with hybrids only where the slab has a gap. A lower pose or path may exist, and only a few sorts of first reaction were searched. On a layer those were up to three sorts at what is left of the surface, and one attack on the inhibitor.", "known_errors": "Such calculations failed our test of whether they predict a measured selectivity. A kinetic rule, which we fixed beforehand, turned their energies into a call of growth on one surface, on the other, or with no selectivity. It was right for 22 of 50 published cases (44%), where always saying “no selectivity” is right for 25. Of the 25 selective cases it got 6 and had 3 backwards, and it called 9 of the other 25 selective. Where all the functionals agreed it was right for 19 of 38. On 24 further cases it got 11, as does that same guess. This tests the slabs, the energies and that rule together, and says nothing of any one energy's accuracy. The simpler comparisons of rates that are given here weren't tested themselves, and neither they nor the methods' agreement should be read as a forecast of whether or where a film grows. Each surface is one small, ideal patch, which is taken to stay as it is. A rate is that of the most reactive site that was found, however scarce, so a face with few such sites can seem as reactive as one with many. Steps, grain boundaries, dirt, later reactions, the precursor's decomposition in the gas and the growth of nuclei are left out, so a ratio of first steps' rates isn't a film's selectivity. This method's transition states missed our check against measurements: r²SCAN+rVV10 put 18 of 19, mostly of small molecules on silicon and metals, lower against the gas than experiments do, and was off by 0.38 eV on average (76% of their mean size, or 3.7 decades in a rate at 250 °C), and rev-vdW-DF2 by 0.30 eV (59%). A second check judged r²SCAN+rVV10's mean errors by pass marks that we fixed beforehand. Its measurements are mostly of small molecules, and its desorptions mostly of weakly bound ones, near 200 K. The 55 free-energy barriers to desorption from metals were 22% off, mostly too high, which passes, but is no better than guessing one value for all (rev-vdW-DF2 was 30% off, mostly too low, and misses). Without Au and Ag r²SCAN+rVV10's error is 32%, which would miss. The 31 on bare oxides and graphite were 18% off, which passes (rev-vdW-DF2 was 29% off, and misses). The 20 prefactors of desorption were 1.5 decades off, mostly too high, which only just passes, but is no better than guessing one value for all. The 16 free-energy barriers to a first reaction on metals were 26% off, mostly too low, which misses (rev-vdW-DF2 was 26% off, mostly too low, and misses). The 14 free-energy barriers to a layer's decomposition on metals were 51% off, mostly too high, which misses, and is no better than guessing one value for all (rev-vdW-DF2 was 50% off, and misses). The worst was four times too high, in a perfect layer that left its fragments no free site, and 3 more layers gave no value. The 10 chances that a precursor reacts at a collision were 4.2 decades off, too high in 8, which misses, and is no better than guessing one value for all (rev-vdW-DF2 was 4.0 decades off, too high in 8, and misses). About half of those references are our estimates from the dose that saturates a face, whereas the calculation is for its best site. The 12 chances that H₂ or CH₄ reacts at a collision with a metal were 1.6 decades off, too high in 12, which passes (rev-vdW-DF2 was 1.0 decades off, too high in 10, and passes). The 43 full layers' densities were 27% off, which misses. On metals the outcome was right for 42 of 43 molecules that react on heating, and 18 of 27 that leave whole, which misses. Another 5 of its slowest cases hadn't ended. No rate was checked for a precursor of Mo, Ru or Hf, on a native oxide, or for any precursor on a layer.", "definitions": "Energies are electronic ones, in eV, with no zero-point term. A binding energy, a top and a reaction energy count from the surface and the molecule apart, and are negative where they lie lower. A reaction's top is its highest saddle, or what stands in for one, and its products may lie higher still. Its barrier is that top above the whole molecule's bound state, as it's given. No barrier was searched between that state and the gas or a path's start, so the desorption barrier is taken as the binding's size. A reaction's values are those of the site where its path was followed, and its product may lie lower at another. A table of the fastest reaction's rates takes each method's own fastest at each temperature. But on a layer each reaction's way in from the gas was followed too, and gives the top where it's the harder step. A layer's loss counts from the intact layer, with any co-reactant apart. It's that of one of the better-held molecules, so a weaker one may go sooner, and the last ones later. A method that has no value for it is given r²SCAN+rVV10's in the fates. Those and the uptakes are a freshly dosed layer's, before any co-reactant. A star marks what is bound to the surface, and ·H a molecule or ligand that has taken up a hydrogen.", "rates": {"about": "Rates are by transition-state theory, from each named method's energies on r²SCAN+rVV10's structures, with a value for each temperature. The spread is the range of the methods' logarithms. rev-vdW-DF2 and optB88-vdW are close kin, so their agreement shows little. Gases are ideal, with their translation, rigid rotation, symmetry number and spin. Calculated vibrations are r²SCAN+rVV10's harmonic ones, of the whole molecule and of the surface's light atoms that it engages. A small imaginary one counts as real, and any under 50 cm⁻¹ is raised to that. Estimated vibrations come from a rule of ours, which turns a gas's rigid motions into soft vibrations and is fitted to calculated ones, so their prefactors are only typical ones. On 919 calculated states, most of them outside that fit, it misses the free energy's thermal part by 12% on average (about 13-fold in a rate at 280 °C), and by far more with bulky ligands, so it's shifted to match a like calculated state where there is one. For a bulky precursor that is bonded or reacting on an insulator's layer, that shift instead comes from fits of ours to how tightly its structure is held, made on about 4,000 calculated states. With each face left out in turn, they miss those states' thermal part by 5% on average (about threefold in a rate at 250 °C). They're less sure in the most crowded states, and at a top that is no saddle. On a conductor's layer the same fits are used, and are less sure, since they were made on insulators. They're corrected there by half of their mean miss on the clean face, for that precursor or else for others. Every site is taken to cover 0.2 nm², to match the calculated one, to ignore its neighbours and to trap each molecule that strikes it while it's empty. Desorption follows from that by detailed balance. “At once” marks a constant over kT/h, about 10¹³ s⁻¹, where this theory fails and no spread is given. A reaction's rate is how fast an unreacted site is converted for good, if that were its only reaction. A product can fall back until its by-product leaves, or until a further step uses it up, which is assumed to take a second. Only the time that a site spends unreacted is counted, so a rate can exceed that step's. A reaction with no barrier, whose product lies below the bound molecule, is taken straight from the gas, with no wait as that molecule, so its rate is an upper limit. A layer's group that leaves as a molecule counts as lost only once it's in the gas. An H atom that splits off an arriving molecule on a metal is assumed not to return. The rate includes the wait for a molecule, so it can't exceed the collisions, and methods that all reach that limit may still differ on the barrier. Tunnelling, other conformers and a weakly bound molecule's free gliding are left out, so the spread isn't the whole error. These are single steps on an ideal face, and not rates of growth.", "celsius": [150, 250, 350], "pressures_Pa": {"precursor": 10, "inhibitor": 100, "co-reactant": 100}}, "surfaces": {"Cu(111)": {"is": "bare Cu(111)", "work_function_eV": {"r²SCAN+rVV10": 4.94}}, "HfO₂": {"is": "amorphous HfO₂ with 6.7 OH per nm²", "note": "This is one patch of 1.2 nm² of one glass, whose sites differ from each other and from other patches'.", "slab's_band_edges_from_the_vacuum_eV": {"r²SCAN+rVV10": {"highest_filled": -5.69, "lowest_empty": -1.4}, "HSE06-D3(BJ)": {"highest_filled": -6.39, "lowest_empty": -1.07}}}}, "precursor_on_the_clean_surfaces": {"Cu(111)": {"cell": "1.48 nm², 108 atoms before the gas, 3×3 k-points and 510 eV", "whole_molecule": {"held_by": "3 bonds between its Hf and the face's Cu and 2 bonds between its N and the face's Cu", "shortest_distances_Å": {"its Hf to the face's Cu": 3.02, "its N to the face's Cu": 2.22}, "its_most_stretched_bond": "Hf–N, by 4%", "bader_charge_of_the_bound_molecule_e": 0.11, "binding_energy_eV": {"r²SCAN+rVV10": -1.93, "rev-vdW-DF2": -1.32, "optB88-vdW": -1.54, "spread": "0.61 eV (32%)"}, "vibrations": "calculated", "desorption": {"log10_prefactor_per_second_at_250_C": 21.7, "log10_rate_constant_per_second": {"r²SCAN+rVV10": [-0.3, 3.9, 6.7], "rev-vdW-DF2": [6.9, 9.7, 11.6], "optB88-vdW": [4.3, 7.7, 9.9], "spread": [7.2, 5.8, 4.9]}}}, "fastest_reaction_by_r²SCAN+rVV10_at_250_C": {"equation": "Hf(NEtMe)₄ → C₁₂H₃₁HfN₄* + H*, by C–H scission", "doubts": ["Some of these results are doubtful; see the notes after them."], "sort": "scission of one of its C–H bonds", "lengths_at_its_top_Å": {"C–H, parting": 1.64}, "bader_charge_of_the_gas's_atoms_at_its_end_e": 0.3, "vibrations": "calculated and estimated", "log10_prefactor_per_second_at_250_C": 13.6, "notes_on_the_results": {"doubts": ["By r²SCAN+rVV10 at 250 °C its H could return within a second, so its rate holds only if that H is carried off."]}}, "other_reactions": [{"equation": "Hf(NEtMe)₄ → Hf(NEtMe)₃* + NEtMe*", "doubts": ["Some of these results are doubtful; see the notes after them."], "notes_on_the_results": {"doubts": ["At 250 °C its product mostly falls back.", "Its reaction energy is that of a lower form of the product, to which no way was calculated."]}}]}, "HfO₂": {"cell": "1.19 nm², 105 atoms before the gas, 1×1 k-points and 540 eV", "doubts": ["Some of these results are doubtful; see the notes after them."], "whole_molecule": {"held_by": "1 bond between its Hf and the face's O, 1 bond between its N and the face's Hf and 1 hydrogen bond between its N and the face's H", "shortest_distances_Å": {"its Hf to the face's O": 2.15, "its N to the face's Hf": 2.41, "its N to the face's H": 1.9}, "its_most_stretched_bond": "Hf–N, by 13%", "bader_charge_of_the_bound_molecule_e": 0.06, "binding_energy_eV": {"r²SCAN+rVV10": -2.19, "rev-vdW-DF2": -1.8, "optB88-vdW": -2.23, "HSE06-D3(BJ)": -2.26, "ωB97M-V": -2.36, "spread": "0.56 eV (26%)"}, "vibrations": "calculated", "desorption": {"log10_prefactor_per_second_at_250_C": 23.3, "log10_rate_constant_per_second": {"r²SCAN+rVV10": [-1.6, 3.2, 6.4], "rev-vdW-DF2": [3.2, 7.0, 9.6], "optB88-vdW": [-2.0, 2.9, 6.1], "HSE06-D3(BJ)": [-2.3, 2.6, 5.9], "ωB97M-V": [-3.5, 1.6, 5.1], "spread": [6.7, 4.5]}}}, "fastest_reaction_by_r²SCAN+rVV10_at_250_C": {"equation": "O–H* + Hf(NEtMe)₄ → O–Hf(NEtMe)₃* + HNEtMe", "doubts": ["Some of these results are doubtful; see the notes after them."], "sort": "exchange of its NEtMe with the face's O–H", "lengths_at_its_top_Å": {"O–H, parting": 1.12, "H–N, forming": 1.46, "Hf–O, forming": 2.67}, "reaction_energy_with_the_by_product_in_the_gas_eV": {"r²SCAN+rVV10": -2.32, "rev-vdW-DF2": -1.95, "optB88-vdW": -2.33, "HSE06-D3(BJ)": -2.55, "ωB97M-V": -2.5, "spread": "0.60 eV (26%)"}, "vibrations": "calculated", "log10_prefactor_per_second_at_250_C": 12.3, "notes_on_the_results": {"doubts": ["On its path the molecule comes near its periodic image, so the values include that contact."]}}, "other_reactions": [{"equation": "Hf(NEtMe)₄ → HfC₁₂H₃₂N₄(H)*, with what it took from the face in brackets", "doubts": ["Its top is the highest structure on the lowest way through all that DFT's search calculated, and may be no true saddle."]}, {"equation": "Hf(NEtMe)₄ → Hf(NEtMe)₃* + NEtMe*", "notes_on_the_results": {"doubts": ["At 250 °C its product mostly falls back."]}}], "notes_on_the_results": {"doubts": ["The bound molecule comes within 2.6 Å of its periodic image, so its energy includes that contact.", "The face has rearranged under the bound molecule, in that 1 of its Hf–O bonds parted. The binding includes that, and no barrier to it was searched for."]}}}, "inhibitor_on_the_clean_surfaces": {"Cu(111)": {"cell": "0.88 nm², 64 atoms before the gas, 4×4 k-points and 540 eV", "whole_molecule": {"held_by": "1 bond between its O and the face's Cu", "shortest_distances_Å": {"its O to the face's Cu": 2.08}, "bader_charge_of_the_bound_molecule_e": -0.03, "binding_energy_eV": {"r²SCAN+rVV10": -0.67, "rev-vdW-DF2": -0.47, "optB88-vdW": -0.52, "spread": "0.20 eV (30%)"}, "vibrations": "calculated", "desorption": {"log10_prefactor_per_second_at_250_C": 16.1, "log10_rate_constant_per_second": {"r²SCAN+rVV10": [9.0, 10.4, 11.3], "rev-vdW-DF2": [11.4, 12.3, 12.9], "optB88-vdW": [10.8, 11.8, 12.5], "spread": [2.4, 1.9, 1.6]}}}, "fastest_reaction_by_r²SCAN+rVV10_at_250_C": {"equation": "AcOH → OAc* + H*, by O–H scission", "doubts": ["Some of these results are doubtful; see the notes after them."], "sort": "scission of its O–H bond", "lengths_at_its_top_Å": {"O–H, parting": 1.51}, "bader_charge_of_the_gas's_atoms_at_its_end_e": -0.95, "reaction_energy_eV": {"r²SCAN+rVV10": -1.16, "rev-vdW-DF2": -0.72, "optB88-vdW": -0.79, "spread": "0.44 eV (38%)"}, "vibrations": "calculated", "log10_prefactor_per_second_at_250_C": 13.1, "notes_on_the_results": {"doubts": ["By r²SCAN+rVV10 at 250 °C its H could return within a second, so its rate holds only if that H is carried off."]}}, "other_reactions": [{"equation": "AcOH → C₂H₃O₂* + H*, by C–H scission", "r²SCAN+rVV10": {"reaction_energy_eV": -0.23}}]}, "HfO₂": {"cell": "1.19 nm², 105 atoms before the gas, 1×1 k-points and 540 eV", "whole_molecule": {"held_by": "1 bond between its O and the face's Hf and 1 hydrogen bond between its H and the face's O", "shortest_distances_Å": {"its O to the face's Hf": 2.34, "its H to the face's O": 1.51}, "its_most_stretched_bond": "O–H, by 7%", "bader_charge_of_the_bound_molecule_e": -0.03, "binding_energy_eV": {"r²SCAN+rVV10": -1.33, "rev-vdW-DF2": -1.14, "optB88-vdW": -1.29, "HSE06-D3(BJ)": -1.31, "ωB97M-V": -1.31, "spread": "0.19 eV (14%)"}, "vibrations": "calculated", "desorption": {"log10_prefactor_per_second_at_250_C": 17.5, "log10_rate_constant_per_second": {"r²SCAN+rVV10": [2.5, 7.3], "rev-vdW-DF2": [4.8, 7.2, 8.9], "optB88-vdW": [3.0, 5.8, 7.7], "HSE06-D3(BJ)": [2.8, 5.6, 7.5], "ωB97M-V": [2.7, 5.6, 7.5]}}}, "fastest_reaction_by_r²SCAN+rVV10_at_250_C": {"equation": "OH* + AcOH → OAc* + H₂O", "sort": "condensation of its O–H with the face's O–H group", "lengths_at_its_top_Å": {"O–H, parting": 1.2, "H–O, forming": 1.23, "Hf–O, forming": 2.49}, "reaction_energy_with_the_by_product_in_the_gas_eV": {"r²SCAN+rVV10": -0.66, "rev-vdW-DF2": -0.55, "optB88-vdW": -0.63, "HSE06-D3(BJ)": -0.63, "ωB97M-V": -0.67, "spread": "0.12 eV (18%)"}, "desorption_barrier_of_the_by_product_eV": {"r²SCAN+rVV10": 0.53, "rev-vdW-DF2": 0.41, "optB88-vdW": 0.46, "HSE06-D3(BJ)": 0.51, "ωB97M-V": 0.46, "spread": "0.12 eV (23%)"}, "vibrations": "calculated and estimated", "log10_prefactor_per_second_at_250_C": 13.1}, "other_reactions": [{"equation": "AcOH → OAc* + H*, by O–H scission", "r²SCAN+rVV10": {"reaction_energy_eV": -1.57}, "notes_on_the_results": {"doubts": ["No barrier was found.", "At 250 °C its product mostly falls back."]}}]}}, "inhibitor_layers": {"Cu(111)": {"form": "a layer of C₂H₃O₂ from AcOH, held by O–Cu bonds (AcOH → C₂H₃O₂* + ½ H₂)", "molecules_in_the_cell": 10, "molecules_per_nm2": 6.7, "height_Å": 4.5, "bonds_to_the_face": {"O–Cu": {"for_each_molecule": 2.2, "mean_Å": 2.01}}, "share_of_the_face_hidden_from_above": 0.97, "widest_opening_from_above_Å": 0.6, "widest_opening_with_one_missing_Å": 2.1, "energy_of_adding_the_first_eV": {"r²SCAN+rVV10": -0.81, "rev-vdW-DF2": -0.52, "optB88-vdW": -0.62, "spread": "0.29 eV (36%)"}, "loss_by_heat": {"equation": "C₂H₃O₂* → C₂H₃O* + O*", "doubts": ["An acid's layer on a metal may also decompose by C–H scission, which wasn't searched, and so may go far sooner than this.", "Some of these results are doubtful; see the notes after them."], "reaction_energy_eV": {"r²SCAN+rVV10": 2.23, "rev-vdW-DF2": 2.28, "optB88-vdW": 2.32, "spread": "0.09 eV (4%)"}, "vibrations": "calculated and estimated", "log10_rate_of_crossing_its_top_per_molecule_per_second": {"r²SCAN+rVV10": [-14.0, -8.8, -5.3], "rev-vdW-DF2": [-14.0, -8.8, -5.3], "optB88-vdW": [-14.5, -9.2, -5.6], "spread": [0.5, 0.4, 0.3]}, "notes_on_the_results": {"doubts": ["By r²SCAN+rVV10 at 250 °C its product mostly falls back, so its rate of crossing is an upper limit on its decomposing by this path.", "In C₂H₃O₂* → C₂H₃O* + O* nothing was followed to the gas. Its products lie where the path ended, which may be far above their lowest places. So the molecule may decompose nearly as fast as it crosses that top.", "At the top of C₂H₃O₂* → CH₃* + CO₂ one of the face's Cu atoms is pulled 3.0 Å out of it. The top's energy includes that, so it isn't the reaction's on a flat face."]}}, "loss_by_H₂O": {"equation": "C₂H₃O₂* + H₂O → AcOH + OH*", "doubts": ["Some of these results are doubtful; see the notes after them."], "reaction_energy_with_the_by_product_in_the_gas_eV": {"r²SCAN+rVV10": 0.68, "rev-vdW-DF2": 0.58, "optB88-vdW": 0.72, "spread": "0.14 eV (21%)"}, "vibrations": "calculated", "log10_rate_per_molecule_per_second": {"r²SCAN+rVV10": [-0.4, 0.9, 1.3], "rev-vdW-DF2": [-1.0, -0.6, -0.3], "optB88-vdW": [-1.1, -0.4, -0.1], "spread": [0.7, 1.5, 1.6]}, "notes_on_the_results": {"doubts": ["This is of H₂O's binding. The face has rearranged under the bound molecule, in that 2 of its Cu–O bonds parted. The binding includes that, and no barrier to it was searched for."]}}}, "HfO₂": {"height_Å": 2.2, "bonds_to_the_face": {"C–Hf": {"for_each_molecule": 0.2, "mean_Å": 2.74}, "O–Hf": {"for_each_molecule": 2.4, "mean_Å": 2.26}}, "share_of_the_face_hidden_from_above": 0.95, "widest_opening_with_one_missing_Å": 1.4, "energy_of_adding_the_first_eV": {"r²SCAN+rVV10": -0.66, "rev-vdW-DF2": -0.55, "optB88-vdW": -0.63, "HSE06-D3(BJ)": -0.63, "ωB97M-V": -0.67, "spread": "0.12 eV (18%)"}, "loss_by_H₂O": {"equation": "C₂H₃O₂* + H₂O → AcOH + OH*", "doubts": ["Where a top has no imaginary vibration, its softest one is taken as the reaction's.", "Some of these results are doubtful; see the notes after them."], "reaction_energy_with_the_by_product_in_the_gas_eV": {"r²SCAN+rVV10": 0.88, "rev-vdW-DF2": 0.72, "optB88-vdW": 0.86, "ωB97M-V": 0.97}, "vibrations": "calculated", "log10_rate_per_molecule_per_second": {"r²SCAN+rVV10": [-5.6, -4.2, -3.2], "rev-vdW-DF2": [-6.4, -4.9, -3.8], "optB88-vdW": [-5.7, -4.3, -3.3], "HSE06-D3(BJ)": [-6.5, -5.0, -3.9], "ωB97M-V": [-6.0, -4.5, -3.5], "spread": [0.9, 0.7]}, "notes_on_the_results": {"doubts": ["Another proposed path, which might be lower, came to nothing in DFT.", "Its top has no imaginary vibration among the atoms that were moved, so it's very flat, or needs more of the face to move.", "The layer is crowded, in that its weakest molecule gains 0.8 eV less than a lone one in r²SCAN+rVV10. Any one molecule's loss can relieve that, so a fast loss may only thin the layer."]}}, "notes_on_the_results": {"doubts": ["At 200 °C, with the inhibitor at 100 Pa and what it gives off at 0.1 Pa, this layer's free energy is about 0.3 eV a cell above that of a layer of 7 molecules, by r²SCAN+rVV10 and a lone molecule's thermal terms. So it would fill only with more of the inhibitor, or less of that gas."]}}}, "precursor_on_a_full_layer": {"Cu(111)": {"cell": "1.48 nm², with 178 atoms in the slab and its layer, 2×2 k-points and a cutoff of 540 eV", "not_searched": ["The products of scission of its Hf–NEtMe bond didn't keep their bonds as DFT relaxed them.", "The products of an attack at the O that anchors the inhibitor, with a ligand going to the face's Cu didn't keep their bonds as DFT relaxed them."], "whole_molecule": {"held_by": "no bond or hydrogen bond, going by distances", "shortest_distances_Å": {"its H to an inhibitor's H": 2.22}, "height_of_its_Hf_above_the_undisturbed_layer's_highest_heavy_atom_Å": 4.6, "bader_charge_of_the_bound_molecule_e": 0.01, "binding_energy_eV": {"r²SCAN+rVV10": -0.6, "rev-vdW-DF2": -0.5, "optB88-vdW": -0.81, "spread": "0.31 eV (52%)"}, "vibrations": "estimated", "desorption": {"log10_rate_constant_per_second": {"r²SCAN+rVV10": ["at once", "at once", "at once"], "rev-vdW-DF2": ["at once", "at once", "at once"], "optB88-vdW": [12.1, "at once", "at once"]}}}, "fastest_reaction_by_r²SCAN+rVV10_at_250_C": {"equation": "Hf(NEtMe)₄ → C₁₂H₃₁HfN₄* + H*, by C–H scission", "doubts": ["Some of these results are doubtful; see the notes after them."], "sort": "scission of one of its C–H bonds", "lengths_at_its_top_Å": {"C–H, parting": 1.75}, "vibrations": "estimated", "log10_prefactor_per_second_at_250_C": 11.8, "notes_on_the_results": {"doubts": ["By r²SCAN+rVV10 at 250 °C its H could return within a second, so its rate holds only if that H is carried off.", "Its product has a HfC₁₂H₃₁N₄ with no bond to the face or the layer. Whether that would stay wasn't calculated.", "The search moved inhibitors by up to 2.6 Å across the face, and the energies include that. No barrier to those moves was calculated, so the layer may block more than this shows."]}}}}, "precursor_on_a_layer_with_one_molecule_missing": {"Cu(111)": {"cell": "1.48 nm², with 171 atoms in the slab and its layer, 2×2 k-points and a cutoff of 540 eV", "whole_molecule": {"held_by": "no bond or hydrogen bond, going by distances", "shortest_distances_Å": {"its H to an inhibitor's H": 2.27}, "height_of_its_Hf_above_the_undisturbed_layer's_highest_heavy_atom_Å": 3.8, "bader_charge_of_the_bound_molecule_e": 0.02, "binding_energy_eV": {"r²SCAN+rVV10": -0.79, "rev-vdW-DF2": -0.62, "optB88-vdW": -0.98, "spread": "0.36 eV (46%)"}, "vibrations": "estimated", "desorption": {"log10_rate_constant_per_second": {"r²SCAN+rVV10": [12.4, "at once", "at once"], "rev-vdW-DF2": ["at once", "at once", "at once"], "optB88-vdW": [10.1, 12.1, "at once"]}}}, "fastest_reaction_by_r²SCAN+rVV10_at_250_C": {"equation": "Hf(NEtMe)₄ → C₁₂H₃₁HfN₄* + H*, by C–H scission", "doubts": ["Some of these results are doubtful; see the notes after them."], "sort": "scission of one of its C–H bonds", "lengths_at_its_top_Å": {"C–H, parting": 1.86}, "reaction_energy_eV": {"r²SCAN+rVV10": -0.01, "rev-vdW-DF2": 0.17, "optB88-vdW": -0.22, "spread": "0.39 eV"}, "vibrations": "estimated", "log10_prefactor_per_second_at_250_C": 12.2, "notes_on_the_results": {"doubts": ["By r²SCAN+rVV10 at 250 °C its H could return within a second, so its rate holds only if that H is carried off.", "Its saddle wasn't followed down to the reactants and the products.", "Its product has a HfC₁₂H₃₁N₄ with no bond to the face or the layer. Whether that would stay wasn't calculated.", "The search moved inhibitors by up to 2.3 Å across the face, and the energies include that. No barrier to those moves was calculated, so the layer may block more than this shows."]}}, "other_reactions": [{"equation": "Hf(NEtMe)₄ → Hf(NEtMe)₃* + NEtMe*", "doubts": ["Some of these results are doubtful; see the notes after them."], "r²SCAN+rVV10": {"reaction_energy_eV": -1.3}, "notes_on_the_results": {"doubts": ["The search moved inhibitors by up to 2.7 Å across the face, and the energies include that. No barrier to those moves was calculated, so the layer may block more than this shows."]}}, {"equation": "[C₂H₃O₂]* + Hf(NEtMe)₄ → NEtMe* + [C₂H₃O₂]Hf(NEtMe)₃*, where the inhibitor's group is in square brackets", "doubts": ["Some of these results are doubtful; see the notes after them."], "r²SCAN+rVV10": {"reaction_energy_eV": -1.18}, "notes_on_the_results": {"doubts": ["Its saddle wasn't followed down to the reactants and the products.", "Its product is a neutral HfC₁₁H₂₇N₃O₂ with no bond to the face or the layer, which could desorb. That wasn't calculated, so its rate isn't that of anything's staying, and leaves out any escape before that product falls back."]}}]}, "HfO₂": {"cell": "1.19 nm², with 140 atoms in the slab and its layer, 1×1 k-points and a cutoff of 540 eV", "doubts": ["Some of these results are doubtful; see the notes after them."], "not_searched": ["The clean face's reaction Hf(NEtMe)₄ → Hf(NEtMe)₃* + NEtMe* wasn't searched here."], "whole_molecule": {"held_by": "bonding of its Hf to an inhibitor's O", "shortest_distances_Å": {"its Hf to an inhibitor's O": 2.29}, "height_of_its_Hf_above_the_undisturbed_layer's_highest_heavy_atom_Å": 1.5, "bader_charge_of_the_bound_molecule_e": -0.01, "binding_energy_eV": {"r²SCAN+rVV10": -0.9, "rev-vdW-DF2": -0.66, "optB88-vdW": -1.15, "HSE06-D3(BJ)": -0.86, "ωB97M-V": -1.13, "spread": "0.49 eV (54%)"}, "vibrations": "estimated", "desorption": {"log10_rate_constant_per_second": {"r²SCAN+rVV10": [12.0, "at once", "at once"], "rev-vdW-DF2": ["at once", "at once", "at once"], "optB88-vdW": [9.1, 11.5, 13.1], "HSE06-D3(BJ)": [12.5, "at once", "at once"], "ωB97M-V": [9.3, 11.6, "at once"]}}}, "fastest_reaction_by_r²SCAN+rVV10_at_250_C": {"equation": "Hf(NEtMe)₄ → HfC₁₂H₃₂N₄(H)*, with what it took from the face in brackets", "sort": "a reaction in which the face's O–H bond parts", "lengths_at_its_top_Å": {"O–H, parting": 1.14, "N–H, forming": 1.55}, "reaction_energy_eV": {"r²SCAN+rVV10": -1.64, "rev-vdW-DF2": -1.33, "optB88-vdW": -1.92, "HSE06-D3(BJ)": -1.54, "ωB97M-V": -1.9, "spread": "0.59 eV (36%)"}, "vibrations": "calculated and estimated", "log10_prefactor_per_second_at_250_C": 11.3}, "other_reactions": [{"equation": "[C₂H₃O₂]* + Hf(NEtMe)₄ → NEtMe* + [C₂H₃O₂]Hf(NEtMe)₃*, where the inhibitor's group is in square brackets", "doubts": ["Some of these results are doubtful; see the notes after them."], "r²SCAN+rVV10": {"reaction_energy_eV": 0.51}, "notes_on_the_results": {"doubts": ["At 250 °C its product mostly falls back.", "Its saddle wasn't followed down to the reactants and the products.", "Other bonds changed too, or an inhibitor was pushed up, and the energies include that."]}}], "notes_on_the_results": {"doubts": ["The bound precursor comes within 2.6 Å of its periodic image, so its energy includes that contact."]}}}, "run_times": {"about": "Measured hours of all the calculations that this pair draws on, most of which other records share. A card is a GPU.", "programs": ["dft", "dft", "PET-MAD-S 1.6.0", "dft-python", "simple-dftd3 1.7"], "r²SCAN+rVV10": {"core_hours": 2586.07}, "rev-vdW-DF2": {"core_hours": 258.22}, "optB88-vdW": {"core_hours": 286.08}, "HSE06-D3(BJ)": {"core_hours": 100.84, "card_hours": 0.23}, "ωB97M-V": {"core_hours": 346.45, "card_hours": 0.48}, "searches, and other runs": {"core_hours": 1147.94, "card_hours": 0.45}}}